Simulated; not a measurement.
{"formula": "Hg3Se2S", "space_group": "Cc", "property": "Seebeck coefficient against doping and temperature", "of": {"carriers": "electrons"}, "method": {"name": "Boltzmann equation at a constant relaxation time, on r²SCAN's bands with spin–orbit coupling and without rVV10", "program": "The DFT code and BoltzTraP2 26.3.1", "known_error": "In our tests on six undoped semimetals at 300 K, it had the wrong sign in four, and missed the measured coefficients by 9 to 177 μV/K. In later tests with the DFT code on ScAs and WSi₂, whose bands overlap by over 1 eV, it had the right signs, and missed their small coefficients by up to 7 μV/K. In our tests on 18 doped crystals with gaps under 1 eV in r²SCAN, it missed 76 measured coefficients by 24 μV/K in the median, and nine in ten by under 100."}, "notes": ["BoltzTraP2 interpolated the bands from 448 k-points that symmetry leaves distinct, and misses further points near the edges by about 1 meV.", "The undoped values hang on the gap, and the coefficient above all on the assumption that electrons and holes have the same relaxation time.", "Each mass is that of one parabolic band with as many electrons and the same conductivity or Seebeck coefficient. Those are of the electrons alone, and count the undoped crystal's own among them.", "The values without an axis are for grains of all orientations side by side. In so low a symmetry the axes are the conductivity's principal ones, which are found anew at each doping and temperature.", "While one sign of carrier conducts, the coefficient depends on how the relaxation time changes with energy, and not on its length. The second set of values has scattering in proportion to the density of states, which in doped crystals missed measurements by more, nearly always falling short, and sometimes had the wrong sign.", "Doping only moves the Fermi level in the static crystal's bands, which is crude at 10²¹ per cm³. Phonon drag and polarons are left out, and whether the crystal can be so doped or so heated isn't calculated."], "caution": "Some of these results are doubtful; see the notes after them.", "values": {"net_doping_per_cm3": [1e+18, 1e+19, 1e+20, 1e+21], "seebeck_coefficient_microvolt_per_K": {"300 K": [-64, -64, -22, null], "600 K": [-47, -74, -45, null], "900 K": [-37, -56, -66, null]}, "seebeck_coefficient_with_scattering_by_density_of_states_microvolt_per_K": {"300 K": [-76, -28, -1, null], "600 K": [-66, -49, -3, null], "900 K": [-59, -51, -7, null]}, "seebeck_coefficient_by_axis_microvolt_per_K": {"best conducting": {"300 K": [-59, -63, -22, null], "600 K": [-44, -72, -44, null], "900 K": [-34, -54, -66, null]}, "second": {"300 K": [-64, -64, -22, null], "600 K": [-48, -73, -44, null], "900 K": [-36, -55, -65, null]}, "third": {"300 K": [-69, -65, -22, null], "600 K": [-51, -76, -45, null], "900 K": [-40, -59, -66, null]}}, "conductivity_over_relaxation_time_1e18_per_ohm_m_s": {"300 K": [0.94, 2.2, 12, null], "600 K": [2.4, 2.9, 12, null], "900 K": [4.2, 4.5, 12, null]}, "conductivity_over_relaxation_time_by_axis_1e18_per_ohm_m_s": {"best conducting": {"300 K": [0.98, 2.3, 13, null], "600 K": [2.4, 3.0, 12, null], "900 K": [4.2, 4.6, 12, null]}, "second": {"300 K": [0.95, 2.3, 12, null], "600 K": [2.4, 3.0, 12, null], "900 K": [4.2, 4.5, 12, null]}, "third": {"300 K": [0.89, 2.2, 12, null], "600 K": [2.3, 2.9, 12, null], "900 K": [4.1, 4.4, 12, null]}}, "undoped_seebeck_coefficient_microvolt_per_K": {"300 K": -54, "600 K": -43, "900 K": -34}, "undoped_seebeck_coefficient_with_scattering_by_density_of_states_microvolt_per_K": {"300 K": -83, "600 K": -68, "900 K": -59}, "undoped_seebeck_coefficient_by_axis_microvolt_per_K": {"best conducting": {"300 K": -48, "600 K": -39, "900 K": -31}, "second": {"300 K": -54, "600 K": -43, "900 K": -34}, "third": {"300 K": -59, "600 K": -46, "900 K": -37}}, "undoped_conductivity_over_relaxation_time_1e18_per_ohm_m_s": {"300 K": 0.88, "600 K": 2.3, "900 K": 4.1}, "undoped_conductivity_over_relaxation_time_by_axis_1e18_per_ohm_m_s": {"best conducting": {"300 K": 0.92, "600 K": 2.4, "900 K": 4.2}, "second": {"300 K": 0.89, "600 K": 2.3, "900 K": 4.2}, "third": {"300 K": 0.83, "600 K": 2.2, "900 K": 4.0}}, "undoped_carriers_of_each_sign_per_cm3": {"300 K": 3e+18, "600 K": 9.5e+18, "900 K": 2e+19}, "fermi_level_above_the_conduction_band_bottom_eV": {"300 K": [0.06, 0.14, 0.5, null], "600 K": [0.12, 0.16, 0.49, null], "900 K": [0.18, 0.2, 0.47, null]}, "conductivity_mass_in_electron_masses": {"300 K": [0.11, 0.13, 0.23, null], "600 K": [0.14, 0.14, 0.23, null], "900 K": [0.17, 0.17, 0.24, null]}, "seebeck_mass_in_electron_masses": {"300 K": [0.1, 0.1, 0.16, null], "600 K": [0.11, 0.11, 0.16, null], "900 K": [0.12, 0.13, 0.16, null]}, "highest_power_factor_over_relaxation_time_1e10_W_per_m_K2_s": {"300 K": 0.92, "600 K": 2.6, "900 K": 5.2}, "doping_at_that_power_factor_per_cm3": {"300 K": 8e+18, "600 K": 4e+19, "900 K": 1e+20}, "seebeck_coefficient_at_that_power_factor_microvolt_per_K": {"300 K": -69, "600 K": -66, "900 K": -65}, "gap_of_these_bands_eV": 0.0}, "structure": {"cell": {"a": 7.42, "b": 12.857, "c": 7.419, "beta": 109.44}, "sites": [["Hg", "4a", 0, 0.0778, 0], ["Hg", "4a", 0.0017, 0.2431, 0.5148], ["Hg", "4a", 0.0131, 0.4165, 0.0179], ["Se", "4a", 0.3795, 0.0848, 0.1369], ["Se", "4a", 0.3805, 0.2529, 0.6354], ["S", "4a", 0.3791, 0.4192, 0.1351]], "relaxed_in": "r²SCAN+rVV10", "starting_structure": "a calculated one from the Alexandria database"}, "ground_state": {"method": "r²SCAN+rVV10", "program": "dft", "energy_above_hull_meV_per_atom": 32, "magnetic_order": "none"}, "notes_on_the_results": {"notes": ["The undoped crystal's own electrons and holes change the coefficient by 10 μV/K or more up to 10¹⁸ per cm³ at 300 K, up to 10¹⁹ at 600 K and up to 10¹⁹ at 900 K, and the second set's often at heavier doping and lower temperature too. Those values hang on the gap, and on giving electrons and holes the same relaxation time. r²SCAN can close a real gap. HSE06 gives these bands no gap.", "The bands have next to no gap or overlap, against a gap or overlap of under 0.05 eV without spin–orbit coupling. A narrow gap or an overlap can change much with the method, and these results with it.", "Within 0.3 eV of their bottom, the conduction bands have minima at Γ (one valley).", "If the real crystal has a gap, even HSE06 may leave it too narrow or closed, since the structure was relaxed without one, which can move the bonds that set it.", "A null Seebeck coefficient at one doping is where the Fermi level would lie over 0.5 eV beyond the gap, which wasn't calculated.", "The highest power factor is sought among the dopings of 10¹⁷ to 10²¹ per cm³ that give the coefficient the carriers' own sign, and leave the Fermi level within 0.5 eV of the gap. At 300, 600 and 900 K its coefficient is under 100 μV/K in size, so the carriers' own conduction of heat would leave a poor thermoelectric.", "The remaining notes are on the crystal's structure and ground state.", "The ground state's bands, in r²SCAN+rVV10, touch or overlap only slightly, and that functional can close a real gap."]}, "run_times": {"this_property": ["r²SCAN single point (12 atoms, 3×3×3 k-mesh): 15 s on 4 vCPUs (AMD EPYC).", "r²SCAN single point (12 atoms, 288 k-points): 30 s on 16 vCPUs (AMD EPYC).", "r²SCAN single point with band energies, 2 runs (12 atoms, 135 k-points): 19 s (bands at 5 k-points) and 37 s (bands at 211 k-points) on 16 vCPUs (AMD EPYC).", "r²SCAN+SOC single point with band energies, 5 runs (12 atoms, 180 k-points): from 89 s (bands at 39 k-points) to 2.5 min (bands at 150 k-points) on 16 vCPUs (AMD EPYC), summing to 9.5 min.", "BoltzTraP2, band interpolation and Boltzmann transport (12 atoms, 12 bands, 448 irreducible k-points): 29 s on 4 vCPUs (AMD EPYC).", "BoltzTraP2, band interpolation and search for valleys (12 atoms, 12 bands, 448 irreducible k-points): 21 s on 4 vCPUs (AMD EPYC).", "Together these used 3.0 vCPU-hours."]}}